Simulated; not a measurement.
{"material": "InSe on PdSe₂", "family": "stacked monolayers of unlike semiconductors", "design": {"first": "PdSe2", "second": "InSe"}, "what": "The band offsets of one monolayer on another. The barrier for an electron is the second sheet's conduction edge less the first's, and for a hole the first's valence edge less the second's. Where a sheet's two faces are of different elements, the one named last faces the other sheet. A polar sheet's free structure may be given either way up. No sheet's stability was tested. Structures are Cartesian, in Å.", "method": "The programs are VASP 6.6.1 (our patched build r9) and our DFT code, both without spin polarisation. Each free sheet is relaxed in r²SCAN+rVV10 in VASP, within its structure type, after a rough relaxation in PBEsol. Its band edges against the vacuum are from HSE06 in VASP, plus a shift by spin–orbit coupling. Its r²SCAN edges, which are given for comparison, are also VASP's, without the coupling. For PdSe₂, the spin–orbit shift is from r²SCAN in VASP. For InSe, the spin–orbit shift is from r²SCAN in VASP. A slightly strained common cell gives the spacing, the binding and the dipole that joining makes, which is added to the offsets. The stack is relaxed in r²SCAN+rVV10 in VASP, with no dipole correction, and then in our DFT code, with a dipole correction, to forces of 0.03 eV/Å. Its binding and dipole are from single points in r²SCAN+rVV10 in our DFT code, with a dipole correction and without spin–orbit coupling. The common cell stands for a twisted or incommensurate stack, on which the spacing and binding depend. The sheets' mixing of states and screening of each other are left out, as are excitons, and an alloy is one ordered cell. The check against measurements used only VASP, with spin–orbit shifts from r²SCAN, so the steps in our DFT code are untested against measurement.", "check_against_measurements": {"summary": "No barrier for electrons was scored against a measurement in this family. Five between dichalcogenides of Mo, W or Pt were missed by 0.07 eV on average (Baranowski 2017, Li 2021, Catanzaro 2023, Zhao 2024, Zhang 2025). The one that was found for another sheet, from MoS₂ into BN, is converted from two measurements for holes that disagree (Xing 2020, Huberich 2026), and the calculation is 1.3 eV under their mean. The barrier for holes failed its check, mostly through doubtful measurements that it missed by up to 2.8 eV, as from WSe₂ into SnS₂ (Zribi 2019). It was 0.4 to 0.5 eV too small into BN from three dichalcogenides (Ulstrup 2019, Sushko 2020, Magorrian 2022), and 0.4 too large from MoSe₂ into PbI₂ (Xiao 2020). From WS₂ into GaS it is 0.97 eV, against 0.58 for stoichiometric GaS and 0.92 for a sulphur-poor film (Lu 2021). The least change below is a guess from those misses. No binding energy was checked.", "properties": {"barrier for electrons": {"bar": "unchecked", "least_change_taken_as_resolved": "0.6 eV"}}, "failed": {"barrier for holes": "an error in a change of 1.12 eV, against a bar of 0.35 and 1.07 for predicting no change, mostly through three doubtful measurements among nine"}}, "caution": "Some of these results are doubtful; see the notes after them.", "first": {"name": "PdSe2", "formula": "PdSe2", "structure_type": "pentagons, like PdSe₂", "edges_against_the_facing_vacuum_eV": {"r2SCAN": {"valence": -5.602, "conduction": -3.962}, "HSE06": {"valence": -6.01, "conduction": -3.734}, "HSE06_with_spin_orbit_shift": {"valence": -6.001, "conduction": -3.749}}, "edges_in_this_cell's_zone": ["0.42 Å⁻¹ from Γ", "0.58 Å⁻¹ from Γ"], "gap_eV": 2.252, "least_direct_gap_eV": 2.351, "vacuum_rise_from_far_to_facing_side_eV": 0.0, "before_relaxing": {"symbols": ["Pd", "Pd", "Se", "Se", "Se", "Se"], "cell": [[5.7498, 0.0, 0.0], [0.0, 5.8793, 0.0], [0.0, 0.0, 15.3986]], "positions": [[0.0, 0.0, 7.6993], [2.8749, 2.93965, 7.6993], [2.242422, -0.67612, 7.0], [-2.242422, 0.67612, 8.3986], [0.632478, 2.26353, 7.0], [-0.632478, -2.26353, 8.3986]]}, "relaxed": {"symbols": ["Pd", "Pd", "Se", "Se", "Se", "Se"], "cell": [[5.646176, 0.0, 0.0], [0.0, 5.847984, 0.0], [0.0, 0.0, 15.520992]], "positions": [[0.0, 0.0, 7.760496], [2.823088, 2.923992, 7.760496], [2.21653, 5.15414, 7.0], [3.429645, 0.693845, 8.520992], [0.606557, 2.230148, 7.0], [5.039618, 3.617837, 8.520992]]}}, "second": {"name": "InSe", "formula": "InSe", "structure_type": "like GaSe, with pairs of bonded cations", "edges_against_the_facing_vacuum_eV": {"r2SCAN": {"valence": -6.247, "conduction": -4.191}, "HSE06": {"valence": -6.51, "conduction": -4.098}, "HSE06_with_spin_orbit_shift": {"valence": -6.481, "conduction": -4.092}}, "edges_in_this_cell's_zone": ["0.26 Å⁻¹ from Γ", "Γ"], "gap_eV": 2.388, "least_direct_gap_eV": 2.426, "vacuum_rise_from_far_to_facing_side_eV": 0.0, "before_relaxing": {"symbols": ["Se", "In", "In", "Se"], "cell": [[4.0348, 0.0, 0.0], [-2.0174, 3.494239, 0.0], [0.0, 0.0, 19.238218]], "positions": [[0.0, 2.329493, 7.0], [0.0, 0.0, 8.199109], [0.0, 0.0, 11.039109], [0.0, 2.329493, 12.238218]]}, "relaxed": {"symbols": ["Se", "In", "In", "Se"], "cell": [[4.011502, 0.0, 0.0], [-2.005751, 3.474063, 0.0], [0.0, 0.0, 19.338105]], "positions": [[-0.0, 2.316042, 7.0], [-0.0, 0.0, 8.276036], [-0.0, 0.0, 11.062069], [-0.0, 2.316042, 12.338105]]}}, "alignment": "type II, with electrons in InSe and holes in PdSe₂, 1.86 eV apart", "barriers_from_first_into_second_eV": {"electron": -0.393, "hole": 0.529}, "stack": {"principal_strains": [[0.0086, -0.0157], [0.0165, -0.0084]], "spacing_A": 3.178, "rigid_binding_meV_per_A2": 14.18, "rise_of_second_sheet_by_the_dipole_eV": -0.05, "before_relaxing": {"symbols": ["Pd", "Pd", "Se", "Se", "Se", "Se", "Pd", "Pd", "Se", "Se", "Se", "Se", "Pd", "Pd", "Se", "Se", "Se", "Se", "Pd", "Pd", "Se", "Se", "Se", "Se", "Pd", "Pd", "Se", "Se", "Se", "Se", "Pd", "Pd", "Se", "Se", "Se", "Se", "Se", "In", "In", "Se", "Se", "In", "In", "Se", "Se", "In", "In", "Se", "Se", "In", "In", "Se", "Se", "In", "In", "Se", "Se", "In", "In", "Se", "Se", "In", "In", "Se", "Se", "In", "In", "Se", "Se", "In", "In", "Se", "Se", "In", "In", "Se", "Se", "In", "In", "Se", "Se", "In", "In", "Se", "Se", "In", "In", "Se", "Se", "In", "In", "Se"], "cell": [[8.076101, 0.0, 0.0], [-1.427111, 24.352005, 0.0], [0.0, 0.0, 24.135097]], "positions": [[2.848791, 20.293338, 7.760496], [3.086643, 16.23467, 7.760496], [5.125521, 15.122899, 7.0], [1.047767, 17.346441, 8.520992], [4.071173, 18.309537, 7.0], [2.102114, 14.159803, 8.520992], [-0.951407, 16.23467, 7.760496], [-0.713556, 12.176003, 7.760496], [1.325322, 11.064231, 7.0], [5.323669, 13.287774, 8.520992], [0.270975, 14.25087, 7.0], [6.378017, 10.101136, 8.520992], [3.324495, 12.176003, 7.760496], [3.562347, 8.117335, 7.760496], [5.601224, 7.005564, 7.0], [1.523471, 9.229106, 8.520992], [4.546877, 10.192202, 7.0], [2.577818, 6.042468, 8.520992], [-0.475704, 8.117335, 7.760496], [-0.237852, 4.058668, 7.760496], [1.801026, 2.946896, 7.0], [5.799373, 5.170439, 8.520992], [0.746678, 6.133535, 7.0], [6.85372, 1.983801, 8.520992], [3.800199, 4.058668, 7.760496], [4.03805, -0.0, 7.760496], [4.649817, 23.240234, 7.0], [1.999174, 1.111771, 8.520992], [5.022581, 2.074867, 7.0], [1.626411, 22.277138, 8.520992], [0.0, 0.0, 7.760496], [-1.189259, 20.293338, 7.760496], [0.849618, 19.181566, 7.0], [4.847965, 21.405109, 8.520992], [-0.204729, 22.368205, 7.0], [5.902313, 18.218471, 8.520992], [4.799033, 18.723909, 17.135097], [4.855405, 21.043147, 15.859061], [4.855405, 21.043147, 13.073028], [4.799033, 18.723909, 11.796992], [6.733499, 15.245051, 17.135097], [6.789871, 17.564289, 15.859061], [6.789871, 17.564289, 13.073028], [6.733499, 15.245051, 11.796992], [0.760982, 18.723909, 17.135097], [0.817355, 21.043147, 15.859061], [0.817355, 21.043147, 13.073028], [0.760982, 18.723909, 11.796992], [2.695448, 15.245051, 17.135097], [2.751821, 17.564289, 15.859061], [2.751821, 17.564289, 13.073028], [2.695448, 15.245051, 11.796992], [4.629914, 11.766193, 17.135097], [4.686287, 14.085431, 15.859061], [4.686287, 14.085431, 13.073028], [4.629914, 11.766193, 11.796992], [6.56438, 8.287335, 17.135097], [6.620753, 10.606574, 15.859061], [6.620753, 10.606574, 13.073028], [6.56438, 8.287335, 11.796992], [0.591864, 11.766193, 17.135097], [0.648237, 14.085431, 15.859061], [0.648237, 14.085431, 13.073028], [0.591864, 11.766193, 11.796992], [2.52633, 8.287335, 17.135097], [2.582703, 10.606574, 15.859061], [2.582703, 10.606574, 13.073028], [2.52633, 8.287335, 11.796992], [4.460796, 4.808477, 17.135097], [4.517169, 7.127716, 15.859061], [4.517169, 7.127716, 13.073028], [4.460796, 4.808477, 11.796992], [6.395262, 1.329619, 17.135097], [6.451635, 3.648858, 15.859061], [6.451635, 3.648858, 13.073028], [6.395262, 1.329619, 11.796992], [0.422746, 4.808477, 17.135097], [0.479118, 7.127716, 15.859061], [0.479118, 7.127716, 13.073028], [0.422746, 4.808477, 11.796992], [2.357212, 1.329619, 17.135097], [2.413584, 3.648858, 15.859061], [2.413584, 3.648858, 13.073028], [2.357212, 1.329619, 11.796992], [2.864566, 22.202766, 17.135097], [4.34805, 0.17, 15.859061], [4.34805, 0.17, 13.073028], [2.864566, 22.202766, 11.796992], [6.902617, 22.202766, 17.135097], [0.31, 0.17, 15.859061], [0.31, 0.17, 13.073028], [6.902617, 22.202766, 11.796992]]}, "relaxed": {"symbols": ["Pd", "Pd", "Se", "Se", "Se", "Se", "Pd", "Pd", "Se", "Se", "Se", "Se", "Pd", "Pd", "Se", "Se", "Se", "Se", "Pd", "Pd", "Se", "Se", "Se", "Se", "Pd", "Pd", "Se", "Se", "Se", "Se", "Pd", "Pd", "Se", "Se", "Se", "Se", "Se", "In", "In", "Se", "Se", "In", "In", "Se", "Se", "In", "In", "Se", "Se", "In", "In", "Se", "Se", "In", "In", "Se", "Se", "In", "In", "Se", "Se", "In", "In", "Se", "Se", "In", "In", "Se", "Se", "In", "In", "Se", "Se", "In", "In", "Se", "Se", "In", "In", "Se", "Se", "In", "In", "Se", "Se", "In", "In", "Se", "Se", "In", "In", "Se"], "cell": [[8.076101, 0.0, 0.0], [-1.427111, 24.352005, 0.0], [0.0, 0.0, 24.231124]], "positions": [[2.810624, 20.081269, 8.031162], [3.060563, 16.021976, 7.822706], [5.068538, 14.915676, 6.982573], [1.026524, 17.082739, 8.625011], [4.031344, 18.150789, 7.152838], [2.043625, 13.926677, 8.53844], [-0.979023, 15.996407, 7.785226], [7.329974, 11.98316, 7.842062], [1.270598, 10.827971, 7.079975], [5.300308, 13.135517, 8.567186], [0.237002, 14.036409, 6.977862], [6.337486, 9.929847, 8.682275], [3.289362, 11.963753, 7.838118], [3.548393, 7.921378, 7.994911], [5.573826, 6.810944, 7.208243], [1.520485, 9.095345, 8.715346], [4.523816, 9.979701, 7.130928], [2.57475, 5.819832, 8.776378], [7.580576, 7.934801, 8.002174], [7.830824, 3.864966, 7.90412], [1.773752, 2.769937, 7.097736], [5.814605, 4.962827, 8.706868], [0.753083, 5.983072, 7.235666], [6.824332, 1.761218, 8.584761], [3.782735, 3.854234, 7.943572], [4.002336, -0.214751, 7.935291], [4.586884, 22.970569, 7.201834], [1.96452, 0.925245, 8.610336], [4.964457, 1.872842, 7.101507], [1.565151, 22.067489, 8.759359], [-0.036736, -0.228508, 7.883414], [-1.223409, 20.060711, 7.990133], [0.810751, 18.98262, 7.191788], [4.839822, 21.188802, 8.79101], [-0.23569, 22.136717, 7.184989], [5.881793, 17.925439, 8.6403], [4.81123, 18.794878, 17.061175], [4.900956, 21.186967, 15.937844], [4.917376, 21.238625, 13.153172], [4.788148, 18.966708, 11.807221], [6.753035, 15.353014, 16.971776], [6.820192, 17.689762, 15.74451], [6.824188, 17.718375, 12.950486], [6.756017, 15.411738, 11.618746], [0.751994, 18.804309, 17.076893], [0.841768, 21.180155, 15.918131], [0.840748, 21.222198, 13.124885], [0.762233, 18.965281, 11.743241], [2.703767, 15.34485, 16.956372], [2.765208, 17.703704, 15.773049], [2.753489, 17.747275, 12.99081], [2.728554, 15.431236, 11.690343], [4.640148, 11.920569, 16.993608], [4.729711, 14.219243, 15.692108], [4.746289, 14.221559, 12.902365], [4.622316, 11.842288, 11.718896], [6.587966, 8.484316, 17.155163], [6.658531, 10.739471, 15.769255], [6.658523, 10.70475, 12.977064], [6.585332, 8.310666, 11.843047], [0.593305, 11.933133, 17.015715], [0.675327, 14.210971, 15.676156], [0.678247, 14.20898, 12.877721], [0.586873, 11.850914, 11.645958], [2.532857, 8.480001, 17.144592], [2.597555, 10.747708, 15.779738], [2.575709, 10.721817, 12.99169], [2.553627, 8.319659, 11.883743], [4.465674, 4.97892, 17.298168], [4.557745, 7.266327, 15.966343], [4.567882, 7.224377, 13.187189], [4.439009, 4.871621, 12.001478], [6.413303, 1.466662, 17.33175], [6.483477, 3.796318, 16.065199], [6.481629, 3.78394, 13.279355], [6.398781, 1.452687, 12.062571], [0.419894, 4.989812, 17.321422], [0.509979, 7.251534, 15.945667], [0.509416, 7.197859, 13.15754], [0.412219, 4.863944, 11.92451], [2.357372, 1.466927, 17.340829], [2.422639, 3.797796, 16.078689], [2.40252, 3.789904, 13.29673], [2.37664, 1.468874, 12.062549], [2.87269, 22.268894, 17.247646], [4.374673, 0.297423, 16.097355], [4.377227, 0.317271, 13.325531], [2.893967, 22.418016, 11.946132], [-1.153113, 22.282359, 17.264874], [0.342362, 0.288986, 16.069362], [0.348056, 0.294434, 13.286942], [-1.15322, 22.413923, 11.872355]]}}, "notes_on_the_results": {"warnings": ["One barrier is too near zero for this method to settle the type of alignment.", "In this cell InSe ripples by 0.4 Å from crest to trough, in r²SCAN+rVV10. The spacing is between the faces' mean heights, and the binding is against the sheets held in that shape."]}, "run_times": ["relaxation in r²SCAN+rVV10, in our DFT code (92 atoms): 208 s on 16 vCPUs (Intel Xeon).", "single point in r²SCAN+rVV10, in our DFT code, 3 runs (36 to 92 atoms): 29 to 58 s each on 16 vCPUs (AMD EPYC, Intel Xeon)."]}